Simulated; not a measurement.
{"formula": "CsLu2F7", "space_group": "Cmmm", "property": "electric field gradients and quadrupole couplings", "method": {"name": "r²SCAN", "program": "dft", "known_error": "In our tests on 74 crystals, 83 quadrupole couplings of various elements lay typically 10% from the measured ones, and within 25% four times in five, though small ones can be far off."}, "notes": ["The gradients are for atoms at rest. Vzz is the tensor's principal value of largest size. A coupling is the size of eQVzz/h, for the isotope's tabulated quadrupole moment Q (Stone, IAEA, INDC(NDS)-0833, 2021). A site's number counts its element's sites in the structure's order.", "Spin–orbit coupling is left out, which can move the gradients at and beside Lu. In our tests it moved some heavy elements' by next to nothing, and Bi's in Bi₂Se₃ by over half.", "The remaining notes are on the crystal's structure and ground state.", "r²SCAN puts Lu's filled 4f levels above fluorine's 2p band, so a fluoride's gap can be too narrow in r²SCAN. In our tests two Lu fluorides' gaps lay 1.2 to 1.3 eV under those with Y in place of Lu, against 0.2 to 0.3 in HSE06.", "The gap of a halide in r²SCAN is typically 25 to 35% too narrow, by our tests."], "caution": "Some of these results are doubtful; see the notes after them.", "values": {"sites": {"Cs": {"Vzz_1e21_V_per_m2": -9.81, "asymmetry": 0.72, "Vzz_axis": "along c", "isotope": "133Cs", "quadrupole_coupling_size_MHz": 0.814, "highest_NQR_line_MHz": 0.165}, "Lu": {"Vzz_1e21_V_per_m2": -7.18, "asymmetry": 0.95, "isotope": "175Lu", "quadrupole_coupling_size_MHz": 606, "highest_NQR_line_MHz": 117}, "F1": {"Vzz_1e21_V_per_m2": 5.65, "asymmetry": 0.78}, "F2": {"Vzz_1e21_V_per_m2": 4.39, "asymmetry": 0.1}, "F3": {"Vzz_1e21_V_per_m2": 2.84, "asymmetry": 0.64}}}, "structure": {"cell": {"a": 6.869, "b": 11.384, "c": 4.311}, "sites": [["Cs", "2a", 0, 0, 0], ["Lu", "4j", 0, 0.3086, 0.5], ["F", "2c", 0.5, 0, 0.5], ["F", "4i", 0, 0.3011, 0], ["F", "8q", 0.1889, 0.1493, 0.5]], "relaxed_in": "r²SCAN", "starting_structure": "a guess, made by putting other elements into another crystal's structure, and relaxing or resizing it with learned potentials"}, "ground_state": {"method": "r²SCAN", "program": "dft", "energy_above_hull_meV_per_atom": 0, "magnetic_order": "none"}, "notes_on_the_results": {"notes": ["Where the asymmetry is near 1, Vzz's sign and axis say little."]}, "run_times": {"this_property": ["r²SCAN single point with electric field gradients (10 atoms, 252 k-points): 27 s on 4 vCPUs (Intel Xeon)."]}}